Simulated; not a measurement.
{"formula": "Rb2RuTe3O12", "space_group": "R-3m", "property": "refractive index and optical absorption", "method": {"name": "r²SCAN by independent particles, moved to HSE06's gap, without excitons, local fields, phonons or spin–orbit coupling", "program": "dft", "known_error": "We have no test on magnets, and in our tests on 54 other crystals with direct gaps over 1.2 eV, it missed the refractive index measured below the gap by 3% on average."}, "notes": ["Spin–orbit coupling, which is left out, may change the gap and this spectrum.", "The onsets share the error of HSE06's gap. In our one test on a magnet of a 4d or 5d metal HSE06's gap was about 2 eV wider than the measured one, and in 44 magnetic insulators of 3d metals it missed by 0.7 eV on average.", "The remaining notes are on the crystal's structure and ground state.", "The magnetic orders were compared without spin–orbit coupling, which is strong on Ru, and can change which is lowest.", "r²SCAN can choose the wrong magnetic order, or give one to a crystal that really has none."], "caution": "Some of these results are doubtful; see the notes after them.", "values": {"refractive_index_at_long_wavelengths": 2.06, "electronic_permittivity": 4.26, "refractive_index_at_589_nm": 2.21, "refractive_index_at_589_nm_by_polarisation": {"across c": 2.1, "along c": 2.42}, "birefringence_at_long_wavelengths": 0.19, "birefringence_at_589_nm": 0.326, "abbe_number": null, "onset_of_direct_absorption_at_1_per_μm_eV": 2.3, "onset_above_band_gap_eV": 0.05, "onset_of_direct_absorption_at_10_per_μm_eV": 2.97, "direct_absorption_at_589_nm_per_μm": 0, "efficiency_of_an_ideal_solar_cell_0.5_μm_thick_by_direct_absorption_percent": 10.5}, "structure": {"cell": {"a": 7.234, "c": 17.207}, "sites": [["Rb", "6c", 0, 0, 0.373], ["Ru", "3a", 0, 0, 0], ["Te", "9d", 0.5, 0, 0.5], ["O", "18h", 0.1307, 0.8693, 0.1901], ["O", "18h", 0.1348, 0.8652, 0.9408]], "relaxed_in": "r²SCAN", "starting_structure": "a guess, made by putting other elements into another crystal's structure, and relaxing or resizing it with learned potentials"}, "ground_state": {"method": "r²SCAN", "program": "dft", "energy_above_hull_meV_per_atom": 0, "magnetic_order": "antiferromagnetic"}, "notes_on_the_results": {"notes": ["Every transition is moved up by 1.35 eV, which makes the least direct gap 2.27 eV, as in HSE06. That is also its band gap, to within 0.02 eV.", "The transition across r²SCAN's least direct gap is forbidden or nearly so: its Kane energy 2|p|²/m is under 0.01 eV. No transition at that point up to 3.0 eV higher has a mean Kane energy of 1 eV.", "The polarisations' onsets lie close together: their spread, from where one reaches 1 per μm to where all do, is 0.01 eV.", "Up to 9 eV, the mean ε₂, smoothed by 0.1 eV, has peaks of 3.9 at 3.2 eV, 2.8 at 4.1 eV and 2.6 at 5.8 eV.", "The mean index rises by 0.1278 from 656 to 486 nm, for an Abbe number of 9.5, which doesn't count, since the crystal absorbs at or near those wavelengths.", "Sunlight (AM1.5G) offers 9.8 mA/cm² above the band gap of 2.25 eV, of which a film 500 nm thick on a mirror, with no reflection at its front, absorbs 5.9. With only the radiative loss of a perfect absorber with that gap, a film's efficiency would be 10.5%. That is as uncertain as the absorption near the edge.", "The shift exceeds the gap that it corrects, so the strength of the absorption near the edge is uncertain. Where that absorption is strong, the index is uncertain too, even at long wavelengths. In a magnet one shift for all transitions is crude, and those within an ion's own shell, which colour many such crystals, are missing. If p, d or f levels of Te form a band edge, spin–orbit coupling mixes them, which can brighten a weak or forbidden transition, though not one that parity forbids.", "The remaining notes are on the crystal's structure and ground state.", "Without a U, the gap in r²SCAN of a compound with moments on an open d shell can be several times too narrow."]}, "run_times": {"this_property": ["HSE06 single point with band energies (36 atoms, 16 k-points, bands at 3 k-points, spin-polarised): 57 s on 32 vCPUs (Intel Xeon).", "r²SCAN single point with independent-particle optics (36 atoms, 98 k-points, 274 bands, k·p interpolation between the k-points, spin-polarised): 3.1 min on 16 vCPUs (Intel Xeon).", "r²SCAN single point with independent-particle optics (36 atoms, 98 k-points, 1 k-point for the optics, 57 empty bands, spin-polarised): 44 s on 16 vCPUs (Intel Xeon).", "Together these used 91 vCPU-minutes."]}}